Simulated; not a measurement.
{"formula": "CaY3", "space_group": "P-6m2", "property": "electric field gradients and quadrupole couplings", "method": {"name": "r²SCAN", "program": "dft", "known_error": "These runs use the DFT code's usual PAW data, as the ground state did."}, "notes": ["The gradients are for atoms at rest. Vzz is the tensor's principal value of largest size. A coupling is the size of eQVzz/h, for the isotope's tabulated quadrupole moment Q (Stone, IAEA, INDC(NDS)-0833, 2021). A site's number counts its element's sites in the structure's order.", "The remaining notes are on the crystal's structure and ground state.", "r²SCAN can give a metal moments that are too large, or that the real one lacks, and can choose the wrong order."], "caution": "Some of these results are doubtful; see the notes after them.", "structure": {"cell": {"a": 3.678, "c": 12.05}, "sites": [["Ca", "1a", 0, 0, 0], ["Y", "1b", 0, 0, 0.5], ["Y", "2h", "1/3", "2/3", 0.2625]], "relaxed_in": "r²SCAN", "starting_structure": "a calculated one from the Alexandria database"}, "values": {"sites": {"Ca": {"Vzz_1e21_V_per_m2": -2.27, "asymmetry": 0.0, "Vzz_axis": "along c", "isotope": "43Ca", "quadrupole_coupling_size_MHz": 2.24, "highest_NQR_line_MHz": 0.48}, "Y1": {"Vzz_1e21_V_per_m2": 2.17, "asymmetry": 0.0}, "Y2": {"Vzz_1e21_V_per_m2": 1.11, "asymmetry": 0.0}}}, "ground_state": {"method": "r²SCAN", "program": "dft", "energy_above_hull_meV_per_atom": 39, "magnetic_order": "ferrimagnetic", "kind_of_order_is_decided_in_this_method": false}, "notes_on_the_results": {"notes": ["At Y1 and Y2, a coarser mesh of k-points may change the gradient by up to a quarter, or by 0.04 × 10²¹ V/m² where it is small.", "The gradients are those of the magnetic state, whose order, uneven filling of the orbitals or slight distortion can give a site a gradient or an asymmetry that the structure's symmetry forbids. Where it makes a site's atoms differ, the largest is given. Vzz runs from −0.53 to +1.11 at Y2. An NQR line leaves out the hyperfine field of that order, which would split it.", "The remaining notes are on the crystal's structure and ground state.", "The magnetic order is undecided, since most of the net moment is that of Y spins, alone or in chains or layers, on which the other spins' couplings largely cancel, and no order was obtained that differs only in that these alternate."]}, "run_times": {"this_property": ["r²SCAN single point with electric field gradients (4 atoms, 7,200 k-points, spin-polarised): 4.5 min on 16 vCPUs (Intel Xeon).", "r²SCAN single point with electric field gradients on a coarser k-mesh as a check (4 atoms, 3,388 k-points, spin-polarised): 11 min on 4 vCPUs (Intel Xeon).", "Together these used 1.9 vCPU-hours."]}}